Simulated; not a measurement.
{"formula": "BPO4", "space_group": "P3_121", "property": "pair of antisites", "of": {"defect": "O and P on each other's sites", "ends_as": "another defect, in which an exchanged atom lies far from the site that it was given", "charge": 0}, "method": {"name": "r²SCAN supercell, relaxed in a fixed cell", "program": "dft", "known_error": "It wasn't checked against measurement; in our tests larger cells changed it by up to 0.52 eV, and may change it by more where the two atoms aren't neighbours or leave their sites."}, "notes": ["Two nearby atoms of unlike elements, from among O and P, were exchanged in a supercell of 126 atoms that repeats every 10.9 Å, and all atoms were relaxed in the fixed cell.", "Only the neutral defect was calculated, though in a crystal with a gap a charged one may cost less.", "An element's sites are numbered in the order in which the structure lists them.", "The remaining notes are on the crystal's structure and ground state.", "A real form can lie above another if it is made at high pressure or temperature. DFT can also misrank two forms, as r²SCAN puts rutile above anatase, and hcp Co above bcc.", "The gap in r²SCAN is typically 20 to 30% too narrow, by our tests."], "caution": "Some of these results are doubtful; see the notes after them.", "structure": {"cell": {"a": 4.477, "c": 9.943}, "sites": [["B", "3a", 0.4661, 0, "1/3"], ["P", "3b", 0.4654, 0, "5/6"], ["O", "6c", 0.1232, 0.7183, 0.7764], ["O", "6c", 0.1358, 0.7293, 0.2812]], "relaxed_in": "r²SCAN", "starting_structure": "a measured one from the Crystallography Open Database"}, "values": {"energy_to_exchange_two_nearby_atoms_eV": 14.2}, "ground_state": {"method": "r²SCAN", "program": "dft", "energy_above_hull_meV_per_atom": 27, "magnetic_order": "none"}, "notes_on_the_results": {"notes": ["The cheapest pair that stays exchanged is O1–P (3.14 Å), whose exchange takes 14.20 eV.", "The exchanged P ends 1.1 Å and the exchanged O ends 1.1 Å from the site that it was given, so the energy is that of what the swap turns into, and not of a plain pair of antisites. The distances that shorten by 0.4 Å or more, to under 3.6 Å, are 1 O–P from 3.03 to 1.57 Å, 1 O–P from 2.37 to 1.60 Å, 1 B–P from 3.23 to 2.53 Å, 1 P–P from 3.78 to 3.09 Å, 2 B–O from 2.80 to 2.33 Å, 2 O–P from 3.22 to 2.74 Å and 27 more, which may include new bonds. In all, 1 B, 4 O and 1 P move by 0.7 to 1.1 Å.", "The crystal's gap in r²SCAN is 8.07 eV, and the swap leaves 2.0 electrons in it, about 0.5 eV above the valence band, and 2.0 electrons in it, about 0.9 eV above the valence band, and 2.0 electrons in it, about 2.1 eV above the valence band, and 2.0 electrons in it, about 2.5 eV above the valence band, and 2.0 empty states in it, about 6.1 eV above the valence band, and 4.0 empty states in it, about 7.0 eV above the valence band, and 2.0 empty states in it, about 7.5 eV above the valence band.", "A learned potential (PET-OMat) gave DFT its first guess, and found no other low minimum by pushing the atoms around this pair, leaving aside any in which it goes back. O2–P (1.53 Å), O1–P (1.53 Å), O2–P (3.22 Å) and O2–P (3.20 Å) don't count, since on relaxing one of the two atoms goes back to its own site. But the exchange of O2–P (1.53 Å) then leaves another defect, with an atom of O 1.2 Å from the nearest O site. That takes only about 6.9 eV, on the relaxation's k-points and with no further check, so the crystal may disorder more easily than its swap suggests. A further pair was relaxed only with that potential, which puts O1–P (3.61 Å) higher, though it can misrank them. The relaxation kept any symmetry that the pair has, which may be all that stops its atoms from going back.", "The remaining notes are on the crystal's structure and ground state.", "The crystal lies 27 meV per atom above another structure of this formula, a measured one (COD 1010299) in space group I-4."]}, "run_times": {"this_property": ["The learned potential PET-OMat, relaxations of a supercell with an antisite pair, 2 runs (126 atoms): 1.9 min (2 defect positions) and 3.6 min (4 defect positions) on 16 vCPUs (AMD EPYC).", "r²SCAN relaxation in a fixed cell, 6 runs (126 atoms, 8 k-points): from 98 s (6 steps) to 4.7 min (31 steps) on 16 vCPUs, summing to 17 min.", "r²SCAN single point, 12 runs: from 12 s (18 atoms, 126 k-points) to 2.0 min (126 atoms, 8 k-points, spin-polarised) on 16 vCPUs (Intel Xeon), summing to 16 min.", "r²SCAN single point (18 atoms, 56 k-points): 18 s on 4 vCPUs (Intel Xeon).", "Together these used 10 vCPU-hours.", "Its runs, timed or not, include those on the perfect crystal."]}}